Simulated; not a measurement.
{"title": "an adsorbed WBr taking Br from the terrace, and leaving as WBr₂, on W(110) with 1 Br on the cell's terrace", "sort": "a metal adatom's uptake of a ligand, and its desorption", "process": "chemical etching, by neutral molecules or atoms in a vacuum, with no ions, light or solvent", "equation": "*WBr + *Br → WBr₂(g)", "notation": "A star marks an atom or group that is bound to the metal, and (g) one molecule in the gas. The adatom is written with every ligand that touches it, whether or not that also touches the terrace.", "surface": "W(110), with one W adatom as *WBr, and 1 further Br on the terrace in each cell (0.9 per nm²). A learned potential relaxed 240 arrangements, and DFT 3 of the lowest that have just those ligands on the adatom, a further Br near it and a whole terrace. The lowest that kept those ligands and the terrace in DFT began the search for paths. But the energies count from a form that r²SCAN+rVV10 puts about 0.26 eV lower. It came from a later check, which compared the minima that DFT had already met with any new ones that a learned potential proposed and DFT relaxed, with the further Br at any distance. Another may be lower still.", "series": [{"series": "A metal's adatom takes a ligand from the terrace and desorbs (the element that it takes: Br; the atoms of that element that it already has: 1; its other ligands, which are O atoms: 0; the atoms of that element on the cell's terrace: 1)", "what_changes": "the metal and its face", "here": "W on W(110)"}, {"series": "A metal's adatom takes a ligand from the terrace and desorbs (the metal and its face: W on W(110); the atoms of that element that it already has: 1; its other ligands, which are O atoms: 0; the atoms of that element on the cell's terrace: 1)", "what_changes": "the element that it takes", "here": "Br"}, {"series": "A metal's adatom takes a ligand from the terrace and desorbs (the metal and its face: W on W(110); the element that it takes: Br; its other ligands, which are O atoms: 0; the atoms of that element on the cell's terrace: 1)", "what_changes": "the atoms of that element that it already has", "here": 1}, {"series": "A metal's adatom takes a ligand from the terrace and desorbs (the metal and its face: W on W(110); the element that it takes: Br; the atoms of that element that it already has: 1; its other ligands, which are O atoms: 0)", "what_changes": "the atoms of that element on the cell's terrace", "here": 1}], "method": {"slab": "The slab was cut from the bulk crystal, with 4 atomic layers. The lowest 2 are held at the bulk's places. For this record DFT relaxed all but the 32 held atoms of the slab's 67 (W₆₅Br₂), in a periodic cell of 10.95 by 10.95 Å at 109° (1.13 nm²) that is 22.5 Å high.", "dft": "Plane-wave PAW DFT, with a cutoff of 510 eV (around which the plane waves fade out), a 3×3 mesh of k-points centred on Γ, Gaussian smearing of 0.2 eV and a dipole correction. Each gas is one molecule in a box, at the same cutoff. Structures were converged on r²SCAN+rVV10's own forces, to 0.03 eV/Å unless a doubt says otherwise, by our optimiser, in which a learned potential only chooses the next point. Each energy is then a single point with a search for lower electronic states, magnetic ones included. The values in rev-vdW-DF2 and RPBE are such single points on r²SCAN+rVV10's structures, and not those methods' own minima or saddles. RPBE has no dispersion term, so can put a state that dispersion binds, as it does a large adsorbed molecule, far too high.", "search": "Paths were searched with the potential PET-MAD (PET-MAD-S 1.6, learned from r²SCAN without spin), with D3(BJ) added. From 2 choices of reacting atoms it relaxed 94 poses with the bonds half made, tried to climb from 1 of them to saddles, and drove the bonds from 26 other starts, and found 3 paths, repeats included. The choices were of these sorts: with Br pulled along the terrace; with Br pulled off the terrace. 2 of the lowest paths were then tried in DFT. The record gives the lowest, preferring those without side reactions. Each saddle has a negative curvature in DFT, and was followed down on both sides. A lower path, or another reaction altogether, may exist. Beside those counts, a second search from 20 new starts, with another learned potential, offered DFT no further path. A further search with the first potential set a terrace's Br down all around the group, and pulled it in from 8 places where it came to rest. That gave no path, or none that looked clearly better, for DFT to follow. The path leaves out a move of over 1 Å on the terrace. So a learned potential tried 269 hops, turns and uptakes, in search of a whole route, with any minima that the terrace's symmetry or an exchange of like atoms relates taken as one. DFT sized 2 routes, by a few steps of relaxation at new minima, and across the proposed modes of new saddles.", "zero_point_terms": "They are harmonic, from the vibrations of 9 atoms at and around the reacting bonds, with all the others held.", "warnings": "The optimiser's points go through the program's interface for dynamics, which can warn of a trajectory's energy whenever the search jumps to an unrelated structure. A real change of electronic state at a given structure shows against its single point, and is then listed as a doubt."}, "known_errors": ["This sort of step hasn't been checked against measurements. In a related check of 14 measured bonds of H, O, Cl and I atoms to metals, r²SCAN+rVV10 overbound by a mean 12% (28% in the four with a halogen), where RPBE erred by 5%.", "In 25 such steps whose site and path were searched again, from other seeds and harder, the barrier moved by a mean 0.09 eV (16%). It fell by 0.1 to 0.2 eV in four, and rose by 0.1 to 0.5 eV in six. ", "Energies are electronic ones, extrapolated to no smearing, with no zero-point, thermal or entropy terms and no spin–orbit coupling. They hold for this slab and coverage, and the slab's size wasn't varied for this case.", "The adatom stands for one that a step edge, an ion or earlier etching has supplied, and the cost of making it isn't included. Real metals often etch through a thicker reacted layer, or as dimers and trimers, which weren't calculated."], "doubts": ["The leaving molecule has an open shell, for which semilocal DFT without spin–orbit coupling is less sure. That bears only on the energies to the gas.", "Some of these results are doubtful; see the notes after them."], "reacting_bonds": {"mechanism_searched": "The adatom binds one more Br, which may also stay bound to the terrace. The path ends at the adsorbed WBr₂, if that has a minimum, and the desorption is then given only as an energy.", "bonds_to_form": ["W65–Br67"], "bonds_free_to_break_or_stay": ["W61–Br67", "W60–Br67"]}, "outcome": "One saddle was found on the path. The step's largest rise is from the surface before the step to the products apart. The barrier counts from before a move of 3.0 Å to the path's start, whose own saddle wasn't located. At the path's end the new ligand is on 1 terrace atom.", "values": [{"quantity": "barrier", "definition": "The energy of the saddle less that of the surface before the step. The path itself starts 0.41 eV above the latter, and no saddle between those two was converged.", "eV": {"r²SCAN+rVV10": 0.61, "rev-vdW-DF2": 0.51, "RPBE": 0.77}, "agreement": "The slab's 2 methods with dispersion span 0.10 eV, or 16% of r²SCAN+rVV10's value.", "zero_point_term_to_add_eV": {"r²SCAN+rVV10": -0.01}}, {"quantity": "reverse barrier", "definition": "The energy of the saddle less that of the path's end.", "eV": {"r²SCAN+rVV10": 0.44, "rev-vdW-DF2": 0.47, "RPBE": 0.56}, "agreement": "The slab's 2 methods with dispersion span 0.03 eV, or 7% of r²SCAN+rVV10's value.", "zero_point_term_to_add_eV": {"r²SCAN+rVV10": -0.01}}, {"quantity": "largest rise", "definition": "Each method's own largest rise from one state to a later one, between the reactants and the products, among the states that it calculated. In r²SCAN+rVV10 it's from the surface before the step to the products apart.", "eV": {"r²SCAN+rVV10": 7.25, "rev-vdW-DF2": 7.24, "RPBE": 5.87}, "agreement": "The slab's 2 methods with dispersion span 0.01 eV, or 0% of r²SCAN+rVV10's value.", "zero_point_term_to_add_eV": {"r²SCAN+rVV10": -0.04}}, {"quantity": "reaction energy", "definition": "The energy of the products apart less that of the surface before the step. It's negative where the step releases energy. The surface after was relaxed from this path's end, and may not be in its lowest form.", "eV": {"r²SCAN+rVV10": 7.25, "rev-vdW-DF2": 7.24, "RPBE": 5.87}, "agreement": "The slab's 2 methods with dispersion agree on the sign, and span 0.01 eV, or 0% of r²SCAN+rVV10's value. RPBE, without dispersion, has the same sign as r²SCAN+rVV10.", "zero_point_term_to_add_eV": {"r²SCAN+rVV10": -0.04}}, {"quantity": "reaction energy before anything leaves", "definition": "The energy of the path's end less that of the surface before the step. The path's end may not be the adsorbed product's lowest form.", "eV": {"r²SCAN+rVV10": 0.17, "rev-vdW-DF2": 0.04, "RPBE": 0.21}, "agreement": "The slab's 2 methods with dispersion agree on the sign, and span 0.13 eV, or 76% of r²SCAN+rVV10's value. RPBE, without dispersion, has the same sign as r²SCAN+rVV10.", "zero_point_term_to_add_eV": {"r²SCAN+rVV10": 0.0}}, {"quantity": "desorption energy of what leaves", "definition": "The energy of the products apart less that of the path's end. It includes the surface's relaxation afterwards, and no barrier to it was searched for. The path's end may not be the adsorbed product's lowest form.", "eV": {"r²SCAN+rVV10": 7.08, "rev-vdW-DF2": 7.19, "RPBE": 5.66}, "agreement": "The slab's 2 methods with dispersion agree on the sign, and span 0.11 eV, or 2% of r²SCAN+rVV10's value. RPBE, without dispersion, has the same sign as r²SCAN+rVV10.", "zero_point_term_to_add_eV": {"r²SCAN+rVV10": -0.04}}], "rate_constants": {"about": "log₁₀ of rates in s⁻¹ over one saddle at one site, by harmonic transition-state theory. Each takes its method's energies, and r²SCAN+rVV10's quantum vibrations of the atoms that the zero-point terms cover, with those under 50 cm⁻¹ raised to that. The spread is that of the methods with dispersion. It isn't the whole error, since tunnelling, other paths, anharmonic motion and the other atoms' entropy are left out. None is given where a barrier is too low for the theory, or from a molecule that the method binds by under 3kT. They haven't been checked against measurements, and aren't rates of growth or etching.", "tables": [{"of": "From the surface before the step over the saddle. The products lie above this saddle, so the whole step can be far slower.", "rates": [{"celsius": 25, "log10_per_second": {"r²SCAN+rVV10": 2.5, "rev-vdW-DF2": 4.1, "RPBE": -0.2}, "spread_in_decades": 1.6}, {"celsius": 250, "log10_per_second": {"r²SCAN+rVV10": 6.9, "rev-vdW-DF2": 7.8, "RPBE": 5.4}, "spread_in_decades": 0.9}, {"celsius": 600, "log10_per_second": {"r²SCAN+rVV10": 9.3, "rev-vdW-DF2": 9.8, "RPBE": 8.3}, "spread_in_decades": 0.5}]}, {"of": "Backwards from the path's end over the saddle.", "rates": [{"celsius": 25, "log10_per_second": {"r²SCAN+rVV10": 5.2, "rev-vdW-DF2": 4.7, "RPBE": 3.2}, "spread_in_decades": 0.5}, {"celsius": 250, "log10_per_second": {"r²SCAN+rVV10": 8.4, "rev-vdW-DF2": 8.1, "RPBE": 7.2}, "spread_in_decades": 0.3}, {"celsius": 600, "log10_per_second": {"r²SCAN+rVV10": 10.1, "rev-vdW-DF2": 9.9, "RPBE": 9.4}, "spread_in_decades": 0.2}]}]}, "notes": ["A separate search found no form of the adsorbed product that lies more than 0.05 eV below the path's end in r²SCAN+rVV10.", "rev-vdW-DF2's values are less sure, since the program warned of the surface before the step (density in vacuum).", "RPBE's values are less sure, since the program warned of the surface before the step (density in vacuum)."], "states": {"about": "All of these are r²SCAN+rVV10's, unless a key names another method. An atom's number is its place in the cell, and a bonded neighbour is any atom within about 1.3 times the sum of the covalent radii, which at a saddle can be a mere contact. Energies count from the surface before the step, with any arriving gas far away. An imaginary wavenumber is from DFT's curvature along a direction that the optimiser's model gave, so its size is a lower limit. Atoms' moments are Hirshfeld's. Where a molecule has no bound empty level, its LUMO is a state of its box. A d band's centre is taken from 10 eV below the Fermi level to 5 eV above. The dipole is the whole cell's, and is positive where its positive end is on top.", "in_order": [{"state": "the surface before the step", "is": "a minimum", "energy_eV": 0.0, "lengths_Å": {"W65–Br67": 5.15, "W61–Br67": 5.23, "W60–Br67": 2.69}, "bonded_neighbours_Å": {"W60": "10 W at 2.67 to 3.17, Br67 2.69", "W61": "10 W at 2.67 to 3.16", "W65": "Br66 2.43, W52 2.50, W53 2.50, W56 2.77, W49 2.78", "Br67": "W59 2.64, W55 2.69, W60 2.69"}, "bader_charges_e": {"W60": 0.07, "W61": -0.05, "W65": 0.3, "Br67": -0.52}, "work_function_eV": 5.21, "d_band_centres_from_the_fermi_level_eV": {"W60": -0.31, "W61": -0.18, "W65": 0.26}, "dipole_e_Å": -0.09}, {"state": "the path's start", "is": "a minimum", "energy_eV": 0.41, "lengths_Å": {"W65–Br67": 3.71, "W61–Br67": 4.02, "W60–Br67": 2.59}, "other_bonds_since_the_reactants": "W49–Br66, W56–Br67 and W57–Br67 formed, and W55–Br67 and W59–Br67 parted"}, {"state": "the saddle", "is": "a saddle", "energy_eV": 0.61, "lengths_Å": {"W65–Br67": 2.97, "W61–Br67": 4.26, "W60–Br67": 2.77}, "angles_deg": {"W61–Br67–W65": 130, "W60–Br67–W65": 117}, "imaginary_wavenumber_per_cm": 48, "bonded_neighbours_Å": {"W60": "10 W at 2.69 to 3.19, Br67 2.77", "W61": "10 W at 2.66 to 3.19", "W65": "W53 2.46, W52 2.54, W56 2.75, W49 3.00, Br66 2.51, Br67 2.97", "Br67": "W56 2.77, W60 2.77, W57 2.80, W65 2.97"}, "bader_charges_e": {"W60": 0.06, "W61": -0.04, "W65": 0.23, "Br67": -0.56}, "work_function_eV": 4.49, "dipole_e_Å": 0.36, "other_bonds_since_the_reactants": "W49–Br66, W56–Br67 and W57–Br67 formed, and W55–Br67 and W59–Br67 parted"}, {"state": "the path's end", "is": "a minimum", "energy_eV": 0.17, "lengths_Å": {"W65–Br67": 2.49, "W61–Br67": 5.92, "W60–Br67": 3.89}, "bonded_neighbours_Å": {"W60": "10 W at 2.67 to 3.16", "W61": "10 W at 2.67 to 3.16", "W65": "Br66 2.49, Br67 2.49, W52 2.52, W53 2.52, W56 2.93, W49 2.94", "Br67": "W65 2.49, W56 2.74"}, "bader_charges_e": {"W60": -0.05, "W61": -0.05, "W65": 0.41, "Br67": -0.52}, "work_function_eV": 4.6, "dipole_e_Å": 0.29, "other_bonds_since_the_reactants": "W49–Br66 and W56–Br67 formed, and W55–Br67 and W59–Br67 parted"}, {"state": "the surface after the step", "is": "a minimum", "bonded_neighbours_Å": {"W60": "10 W at 2.68 to 3.16", "W61": "10 W at 2.68 to 3.16"}, "bader_charges_e": {"W60": -0.06, "W61": -0.06}, "work_function_eV": 4.99, "dipole_e_Å": 0.06}, {"state": "the leaving gas", "is": "a molecule of WBr₂", "lengths_Å": {"W65–Br67": 2.4}, "bonded_neighbours_Å": {"W65": "Br67 2.40, Br66 2.40", "Br67": "W65 2.40"}, "bader_charges_e": {"W65": 1.01, "Br67": -0.51}, "moments_muB": {"molecule": 4.0, "W65": 3.77, "Br66": 0.11, "Br67": 0.11}, "homo_lumo_gap_eV": {"r²SCAN+rVV10": 0.89}}]}, "structures": {"about": "Positions in Å of the reacting groups and the atoms that hold them, with the vacuum along +z. The minima and saddles are r²SCAN+rVV10's. The slab is periodic in its plane, so two bonded atoms may be printed a cell apart.", "the path's start": "W49 3.63 5.17 12.82; W52 4.56 2.57 12.64; W53 6.37 5.20 12.64; W56 7.26 2.58 12.78; W57 9.11 5.18 12.69; W60 10.09 2.53 12.68; W61 0.91 5.17 12.63; W65 5.28 3.99 14.49; Br66 3.38 5.40 15.53; Br67 8.93 3.47 14.81", "the saddle": "W49 3.66 5.16 12.79; W52 4.57 2.58 12.68; W53 6.39 5.23 12.61; W56 7.26 2.53 12.70; W57 9.12 5.18 12.68; W60 10.04 2.54 12.70; W61 0.93 5.15 12.63; W65 5.72 3.87 14.54; Br66 3.72 5.01 15.56; Br67 8.65 3.52 14.88", "the path's end": "W49 3.64 5.17 12.74; W52 4.55 2.57 12.67; W53 6.40 5.18 12.67; W56 7.32 2.57 12.74; W57 9.14 5.17 12.64; W60 10.04 2.58 12.63; W61 0.91 5.16 12.63; W65 5.48 3.87 14.62; Br66 3.57 5.22 15.48; Br67 7.39 2.52 15.48"}, "notes_on_the_results": {"doubts": ["Another form of this site rearranged as DFT relaxed it, and ended 0.18 eV below the one from which the first paths were sought."]}, "run_times": ["search for an adatom's site with the learned potential PET-MAD and D3(BJ), 2 runs (67 atoms): 293 to 430 s each on 16 vCPUs (AMD EPYC, Intel Xeon).", "r²SCAN+rVV10 relaxation, with the learned potential PET-MAD choosing the steps, 9 runs (64 to 67 atoms): 83 to 490 s each on 16 vCPUs (AMD EPYC, Intel Xeon, Intel Xeon Platinum 8488C).", "r²SCAN+rVV10 single point, with a search for lower electronic states, 12 runs (64 to 67 atoms): 471 to 1,643 s each on 16 vCPUs (AMD EPYC, AMD EPYC 9755, Intel Xeon).", "r²SCAN+rVV10 relaxations of a molecule in the DFT code, from several shapes and spins (3 atoms): 1,184 s on 8 vCPUs (AMD EPYC).", "search for the step's paths with the learned potential PET-MAD and D3(BJ) (67 atoms): 2,516 s on 16 vCPUs (AMD EPYC).", "starts for a second search with the learned potential PET-MAD and D3(BJ) (67 atoms): 239 s on 8 vCPUs (AMD EPYC).", "searches for saddles and their ends with a learned potential, and not DFT, 6 runs (67 atoms): 29 to 112 s each on one shared H100.", "r²SCAN+rVV10 search for saddles and their ends in the DFT code, with the learned potential PET-MAD choosing the steps (67 atoms): 1,128 s on 16 vCPUs (AMD EPYC).", "r²SCAN+rVV10 relaxation of a molecule in the DFT code, with the learned potential PET-MAD choosing the steps, 2 runs (3 atoms): 93 to 127 s each on 8 vCPUs (AMD EPYC, Intel Xeon).", "r²SCAN+rVV10 single point of a molecule in the DFT code, with a search for lower electronic states, 2 runs (3 atoms): 25 to 32 s each on 8 vCPUs (AMD EPYC).", "rev-vdW-DF2 single point of a molecule in the DFT code, with a search for lower electronic states (3 atoms): 27 s on 8 vCPUs (AMD EPYC).", "RPBE single point of a molecule in the DFT code, with a search for lower electronic states (3 atoms): 9 s on 8 vCPUs (AMD EPYC).", "rev-vdW-DF2 single point, with a search for lower electronic states, 2 runs (67 atoms): 486 to 588 s each on 16 vCPUs (AMD EPYC 9755, Intel Xeon).", "RPBE single point, with a search for lower electronic states, 2 runs (67 atoms): 478 to 643 s each on 16 vCPUs (AMD EPYC 9755, Intel Xeon).", "rev-vdW-DF2 single points on 3 structures in the DFT code, with a search for lower electronic states (67 atoms): 751 s on 16 vCPUs (AMD EPYC).", "RPBE single points on 3 structures in the DFT code, with a search for lower electronic states (67 atoms): 570 s on 16 vCPUs (AMD EPYC).", "r²SCAN+rVV10 force constants by finite differences in the DFT code, 4 runs (64 to 67 atoms): 998 to 3,106 s each on 16 vCPUs (AMD EPYC, Intel Xeon, Intel Xeon Platinum 8488C).", "r²SCAN+rVV10 force constants by finite differences in the DFT code (3 atoms): 114 s on 8 vCPUs (AMD EPYC).", "search for paths from an adatom's other sides with the learned potential PET-MAD and D3(BJ) (67 atoms): 851 s on 16 vCPUs (AMD EPYC).", "relaxations with a learned potential, and not DFT (67 atoms): 1 s on one shared H100.", "r²SCAN+rVV10 rough relaxation of a proposed saddle across its mode in the DFT code, with the learned potential PET-MAD choosing the steps, 5 runs (67 atoms): 91 to 231 s each on 16 vCPUs (AMD EPYC 9755, Intel Xeon 6975P-C).", "r²SCAN+rVV10 rough relaxation of a proposed minimum in the DFT code, with the learned potential PET-MAD choosing the steps, 3 runs (67 atoms): 149 to 225 s each on 16 vCPUs (AMD EPYC 9755, Intel Xeon 6975P-C)."]}